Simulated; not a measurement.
{"formula": "SbTeAt", "space_group": "P3m1", "property": "electric field gradients and quadrupole couplings", "method": {"name": "r²SCAN+rVV10", "program": "dft", "known_error": "In our tests on 74 crystals, 83 quadrupole couplings of various elements lay typically 10% from the measured ones, and within 25% four times in five, though small ones can be far off."}, "notes": ["The gradients are for atoms at rest. Vzz is the tensor's principal value of largest size. A coupling is the size of eQVzz/h, for the isotope's tabulated quadrupole moment Q (Stone, IAEA, INDC(NDS)-0833, 2021).", "Spin–orbit coupling is left out, which can move the gradients at and beside Sb, Te and At. In our tests it moved some heavy elements' by next to nothing, and Bi's in Bi₂Se₃ by over half.", "We haven't compared a gradient at At with measurement, so the known error doesn't cover it.", "The remaining notes are on the crystal's structure and ground state.", "Nearly all the compounds of At from which the hull is built are copies of like elements' compounds, so a missing competing phase is likelier than usual.", "Spin–orbit coupling, left out unless a result names it, is strong in At. In our r²SCAN tests it raised four astatides' formation energies by 0.2 eV per At atom, lowered KAtF₄'s by as much, and narrowed the astatides' gaps by up to 0.9 eV.", "The ground state's two gaps alone don't show whether spin–orbit coupling has inverted the bands.", "Without spin–orbit coupling, a narrow gap in r²SCAN+rVV10 of a compound of Sb, Te, Hg or Tl can be too wide as well as too narrow.", "With spin–orbit coupling a gap in r²SCAN+rVV10 is usually too narrow, unless the bands are inverted, so it needn't be nearer the real one than the gap without."], "values": {"sites": {"Sb": {"Vzz_1e21_V_per_m2": 0.77, "asymmetry": 0.0, "Vzz_axis": "along c", "isotope": "121Sb", "quadrupole_coupling_size_MHz": 10.2, "highest_NQR_line_MHz": 3.05}, "Te": {"Vzz_1e21_V_per_m2": -7.44, "asymmetry": 0.0}, "At": {"Vzz_1e21_V_per_m2": 42.2, "asymmetry": 0.0}}}, "structure": {"cell": {"a": 4.299, "c": 7.007}, "sites": [["Sb", "1a", 0, 0, 0], ["Te", "1b", "1/3", "2/3", 0.2365], ["At", "1c", "2/3", "1/3", 0.6934]], "relaxed_in": "r²SCAN+rVV10", "starting_structure": "a guess, made by putting other elements into another crystal's structure, with its cell estimated from like compounds, by learned potentials and a fit to DFT's volumes"}, "ground_state": {"method": "r²SCAN+rVV10", "program": "dft", "energy_above_hull_meV_per_atom": 0, "magnetic_order": "none"}, "notes_on_the_results": {"notes": ["By Löwdin's projections, Sb's p orbital along the axis of Vzz holds 0.89 electrons, and the two across it 0.90 each on average. These counts move charge from anions to cations, so they compare only between sites with like neighbours, and to about 0.03 electron. In our tests an imbalance of under 0.2 electron followed the gradient poorly."]}, "run_times": {"this_property": ["r²SCAN+rVV10 single point with electric field gradients (3 atoms, 450 k-points): 15 s on 4 vCPUs (Intel Xeon).", "r²SCAN+rVV10 single point (3 atoms, 450 k-points): 17 s on 4 vCPUs (Intel Xeon).", "Together these used 2.1 vCPU-minutes."]}}